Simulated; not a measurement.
{"material": "amorphous Y₂O₃ on monolayer WSe₂", "family": "amorphous insulators on monolayer channels", "design": {"channel": "WSe2", "host": "Y", "guest": null, "share": 0.2, "nitrogen": 0}, "what": "one periodic stack of partly crystallised Y₂O₃ and monolayer WSe₂, with two interfaces", "formula": "W12Y46H8O73Se24", "method": "A stack is periodic, with one perfect trigonal prismatic sheet of 12 formula units between the two faces of a film of the insulator. The film was melted and quenched alone by the learned potential PET-MAD, with every mass set to 25 u, and four hydrogens on each face, which extra anions balance (two H₂O in an oxide). Restraints kept it within 21 Å, the anions apart, and each hydrogen on an anion near its face. That potential, with D3's dispersion, laid the sheet on the film and set the stack's height. Then r²SCAN+rVV10 relaxed its atoms for up to about eight steps at Γ, and r²SCAN at one other k-point lined up the sheet and the film's middle by the potentials at their atoms. The insulator's edges are medians over 6 cells of the glass alone, which PET-MAD quenched and r²SCAN relaxed. They are from PBE0 with 1/ε∞ of exact exchange, in one snapshot of PET-MAD's zero-point and 300 K vibrations. The sheet is cut from the 2H crystal, as r²SCAN+rVV10 relaxes that. Its edges are the free sheet's in HSE06, each moved as spin–orbit coupling moves r²SCAN's. The code is our DFT code, but for the crystal, the spin–orbit shifts and the glass's ε∞, which are VASP's.", "check_against_measurements": {"summary": "This method failed its check, against 20 barriers for holes by photoemission on MoS₂ and WS₂ of one or more layers. A change of insulator was 1.31 eV off (root mean square), where 0.5 was allowed and predicting no change gives 1.28. The values were 1.0 eV off, and the worst, one each of TiO₂ and ZnO, 2.5 eV. Three changes of channel on silica were 0.95 eV off, against 0.57. Six conduction edges by internal photoemission were from 0.4 eV too low to 1.4 eV too high. These figures are from before hydrogen was tethered to the anions in the melt. The channel's gap, which the barrier for electrons subtracts, is unchecked, as are the density, the permittivity and the bonds.", "properties": {}}, "caveats": ["The barriers rest on the dipoles of the film's faces, which the potential and the assumed amount of hydrogen set, and the standard errors leave that out. The potential feels no long-range field, and nothing keeps a film unpolarised. So a stack's barriers are for the film's middle, between faces whose own can differ by 2 eV. An insulator that is grown on a sheet may meet it quite differently, and its screening of the sheet's gap isn't included.", "A stack has a gap if r²SCAN gives it over 0.3 eV at its one k-point. The others are averaged in, and the mean is unsound if they are the majority.", "By our own rule, a cell is partly crystallised if its cations' strongest Bragg peak is over half a perfect crystal's. Glassy ones have 0.15 to 0.4 of it, and some lie between.", "The hybrid's gaps of these glasses can miss those of real films by about 2 eV either way. Silica's is 9.9 eV against a measured 8.9 (Afanas'ev and Stesmans, 2000).", "The quick quench leaves defects in some films, such as molecules of water, or silicon with under four anions."], "this_stack": {"electron_barrier_ev": 2.308, "hole_barrier_ev": 1.394, "r2scan_gap_at_one_k_point_ev": 1.659}, "mean_of_all_stacks": {"electron_barrier_ev": 2.55, "hole_barrier_ev": 1.151, "percent_with_a_gap": 100.0}, "partly_crystallised": true, "strongest_bragg_peak_of_the_cations": 0.708, "closest_pair_across_without_hydrogen": {"atoms": "Se–O", "angstrom": 2.7}, "hydrogens_on_no_anion": 0, "quench_ps": 15.3, "structure_from_learned_potential": {"lattice_angstrom": [[11.424, 0.0, 0.0], [-5.712, 9.894, 0.0], [0.0, 0.0, 24.982]], "sites_fractional": [["W", 0.1837, 0.6646, 0.0567], ["Se", 0.847, 0.3292, 0.9922], ["Se", 0.8496, 0.3327, 0.1248], ["W", 0.3465, 0.9952, 0.0578], ["Se", 0.0156, 0.6636, 0.9902], ["Se", 0.0175, 0.6637, 0.1228], ["W", 0.1816, 0.1645, 0.0572], ["Se", 0.8475, 0.8286, 0.9933], ["Se", 0.8482, 0.8269, 0.1243], ["W", 0.3479, 0.4965, 0.057], ["Se", 0.0138, 0.1623, 0.9912], ["Se", 0.0172, 0.1657, 0.1252], ["W", 0.5136, 0.8287, 0.0588], ["Se", 0.1809, 0.4959, 0.9901], ["Se", 0.182, 0.4977, 0.1237], ["W", 0.5119, 0.3294, 0.0569], ["Se", 0.1816, 0.997, 0.9904], ["Se", 0.1811, 0.9981, 0.1235], ["W", 0.6779, 0.661, 0.058], ["Se", 0.3475, 0.33, 0.9896], ["Se", 0.3476, 0.3306, 0.1241], ["W", 0.851, 0.9981, 0.0596], ["Se", 0.5146, 0.6642, 0.991], ["Se", 0.5129, 0.6615, 0.125], ["W", 0.6828, 0.1638, 0.0593], ["Se", 0.3502, 0.8311, 0.9908], ["Se", 0.3469, 0.8297, 0.1247], ["W", 0.8484, 0.4973, 0.0575], ["Se", 0.5151, 0.1614, 0.9927], ["Se", 0.5134, 0.1639, 0.1243], ["W", 0.0173, 0.8304, 0.0573], ["Se", 0.6808, 0.4966, 0.9906], ["Se", 0.6784, 0.4938, 0.1228], ["W", 0.0151, 0.33, 0.0577], ["Se", 0.6842, 0.9958, 0.9944], ["Se", 0.6816, 0.9962, 0.1256], ["O", 0.3706, 0.0105, 0.6838], ["Y", 0.0538, 0.351, 0.8224], ["Y", 0.6401, 0.8048, 0.4778], ["O", 0.1002, 0.3911, 0.7351], ["O", 0.2068, 0.3174, 0.8558], ["O", 0.8855, 0.5658, 0.6509], ["O", 0.8334, 0.2617, 0.8604], ["O", 0.0012, 0.5101, 0.8071], ["O", 0.6564, 0.4841, 0.5709], ["O", 0.5688, 0.2884, 0.6529], ["Y", 0.7341, 0.7007, 0.5938], ["O", 0.1104, 0.7212, 0.7192], ["Y", 0.753, 0.0548, 0.6047], ["O", 0.1821, 0.9196, 0.2488], ["O", 0.8688, 0.2832, 0.6473], ["Y", 0.0597, 0.7236, 0.8129], ["Y", 0.6147, 0.4913, 0.4829], ["O", 0.6664, 0.8456, 0.5684], ["O", 0.8613, 0.9412, 0.875], ["Y", 0.0659, 0.6791, 0.5886], ["Y", 0.3078, 0.1598, 0.6992], ["Y", 0.0091, 0.4852, 0.4714], ["O", 0.3943, 0.028, 0.5024], ["O", 0.5534, 0.2819, 0.4592], ["Y", 0.8445, 0.2604, 0.3634], ["Y", 0.8824, 0.9605, 0.3557], ["O", 0.1998, 0.1911, 0.7636], ["Y", 0.9579, 0.7467, 0.2428], ["O", 0.9692, 0.8183, 0.5956], ["Y", 0.0843, 0.0729, 0.8341], ["Y", 0.9666, 0.4868, 0.7156], ["Y", 0.7807, 0.7236, 0.8221], ["O", 0.8451, 0.5538, 0.2114], ["Y", 0.4242, 0.7317, 0.602], ["O", 0.9803, 0.4825, 0.3811], ["O", 0.5246, 0.5988, 0.4403], ["Y", 0.1964, 0.6153, 0.3531], ["Y", 0.4269, 0.0377, 0.5956], ["O", 0.2791, 0.8485, 0.8106], ["Y", 0.3166, 0.4955, 0.471], ["O", 0.8817, 0.8951, 0.265], ["O", 0.7302, 0.7051, 0.6846], ["Y", 0.5981, 0.1559, 0.7132], ["Y", 0.6659, 0.4429, 0.2537], ["O", 0.1883, 0.5593, 0.6273], ["Y", 0.9704, 0.8385, 0.4758], ["O", 0.9382, 0.1404, 0.7946], ["Y", 0.0528, 0.3576, 0.5916], ["Y", 0.004, 0.1721, 0.469], ["O", 0.6506, 0.8096, 0.3618], ["O", 0.74, 0.3702, 0.3165], ["O", 0.946, 0.4722, 0.5549], ["O", 0.426, 0.3941, 0.7011], ["O", 0.1114, 0.3862, 0.5065], ["O", 0.3287, 0.8389, 0.3576], ["O", 0.6808, 0.8297, 0.791], ["Y", 0.6364, 0.8325, 0.7096], ["Y", 0.2948, 0.4829, 0.6878], ["O", 0.4108, 0.6952, 0.5162], ["O", 0.0591, 0.7023, 0.3086], ["Y", 0.4457, 0.3751, 0.6032], ["Y", 0.3153, 0.8089, 0.4857], ["O", 0.6784, 0.5061, 0.3981], ["Y", 0.1896, 0.9245, 0.3402], ["O", 0.9941, 0.8746, 0.7905], ["Y", 0.428, 0.0499, 0.8356], ["O", 0.649, 0.1595, 0.5637], ["O", 0.3097, 0.1462, 0.5974], ["Y", 0.0172, 0.1624, 0.7113], ["Y", 0.235, 0.2754, 0.352], ["Y", 0.0864, 0.0556, 0.5929], ["O", 0.2803, 0.1063, 0.8599], ["O", 0.9956, 0.1893, 0.3735], ["O", 0.3134, 0.5064, 0.3487], ["O", 0.3223, 0.1303, 0.3833], ["O", 0.1693, 0.2807, 0.6401], ["O", 0.2902, 0.8201, 0.577], ["O", 0.7652, 0.7061, 0.5031], ["O", 0.8774, 0.634, 0.8697], ["O", 0.0836, 0.0135, 0.6797], ["O", 0.5658, 0.2838, 0.8694], ["O", 0.6243, 0.1401, 0.3828], ["Y", 0.6506, 0.4827, 0.7188], ["Y", 0.8724, 0.5919, 0.3569], ["O", 0.4044, 0.3794, 0.517], ["O", 0.2255, 0.283, 0.4356], ["O", 0.1084, 0.0694, 0.3127], ["O", 0.5681, 0.0053, 0.8839], ["Y", 0.7752, 0.4344, 0.8306], ["O", 0.4113, 0.7009, 0.7048], ["Y", 0.73, 0.0199, 0.828], ["O", 0.5432, 0.9213, 0.4501], ["Y", 0.3331, 0.8331, 0.7282], ["O", 0.7533, 0.0605, 0.312], ["O", 0.6052, 0.5, 0.804], ["O", 0.0746, 0.7154, 0.4956], ["Y", 0.62, 0.1363, 0.4752], ["O", 0.8543, 0.9552, 0.446], ["O", 0.7513, 0.3532, 0.7462], ["O", 0.8203, 0.0082, 0.6794], ["Y", 0.7578, 0.373, 0.6024], ["O", 0.5667, 0.0001, 0.7701], ["O", 0.7491, 0.6293, 0.2966], ["O", 0.4743, 0.5751, 0.6173], ["O", 0.2181, 0.6127, 0.4374], ["Y", 0.5564, 0.5884, 0.3538], ["O", 0.8527, 0.6204, 0.7611], ["Y", 0.3892, 0.3126, 0.8213], ["O", 0.85, 0.2575, 0.4536], ["O", 0.55, 0.9463, 0.6455], ["O", 0.4718, 0.3783, 0.3125], ["Y", 0.55, 0.2832, 0.3704], ["O", 0.1088, 0.0439, 0.5021], ["O", 0.46, 0.1927, 0.7671], ["O", 0.987, 0.8293, 0.3869], ["Y", 0.5494, 0.9299, 0.3631], ["Y", 0.9589, 0.7913, 0.6992], ["Y", 0.3233, 0.1727, 0.4768], ["O", 0.9514, 0.1346, 0.5612], ["H", 0.7867, 0.8341, 0.2589], ["H", 0.0748, 0.0473, 0.2766], ["H", 0.2247, 0.9978, 0.2261], ["H", 0.7708, 0.0464, 0.2756], ["H", 0.5894, 0.0392, 0.9198], ["H", 0.8185, 0.2567, 0.8985], ["H", 0.556, 0.2787, 0.9077], ["H", 0.8551, 0.9274, 0.9131]]}, "structure_after_r2scan": {"lattice_angstrom": [[11.424, 0.0, 0.0], [-5.712, 9.894, 0.0], [0.0, 0.0, 24.982]], "sites_fractional": [["W", 0.1716, 0.61, 0.0567], ["Se", 0.8364, 0.2761, 0.9922], ["Se", 0.8382, 0.277, 0.1252], ["W", 0.3362, 0.9416, 0.0575], ["Se", 0.0039, 0.6084, 0.9898], ["Se", 0.0067, 0.6097, 0.1242], ["W", 0.1713, 0.1103, 0.0568], ["Se", 0.8367, 0.7749, 0.9912], ["Se", 0.8388, 0.7772, 0.1242], ["W", 0.3371, 0.4425, 0.0573], ["Se", 0.0051, 0.1115, 0.9907], ["Se", 0.0059, 0.1108, 0.1246], ["W", 0.5041, 0.7763, 0.058], ["Se", 0.1708, 0.4426, 0.99], ["Se", 0.1714, 0.4441, 0.1242], ["W", 0.5022, 0.2765, 0.0576], ["Se", 0.1701, 0.942, 0.9899], ["Se", 0.1698, 0.9427, 0.1234], ["W", 0.6703, 0.6097, 0.0584], ["Se", 0.3374, 0.277, 0.9896], ["Se", 0.3362, 0.276, 0.1245], ["W", 0.8389, 0.9441, 0.058], ["Se", 0.5045, 0.6101, 0.9909], ["Se", 0.5028, 0.6089, 0.1249], ["W", 0.6703, 0.1094, 0.0587], ["Se", 0.3389, 0.7769, 0.9901], ["Se", 0.3366, 0.7759, 0.1245], ["W", 0.8386, 0.4444, 0.0583], ["Se", 0.5028, 0.11, 0.9922], ["Se", 0.502, 0.1092, 0.1248], ["W", 0.004, 0.7745, 0.0571], ["Se", 0.6717, 0.4445, 0.9915], ["Se", 0.6687, 0.441, 0.1244], ["W", 0.005, 0.2773, 0.0578], ["Se", 0.6717, 0.9429, 0.992], ["Se", 0.6714, 0.9427, 0.1252], ["O", 0.375, 0.0243, 0.683], ["Y", 0.0567, 0.3631, 0.8221], ["Y", 0.645, 0.8188, 0.4762], ["O", 0.0958, 0.3936, 0.7359], ["O", 0.2098, 0.3269, 0.8559], ["O", 0.8781, 0.5868, 0.6487], ["O", 0.8349, 0.2755, 0.8571], ["O", 0.0061, 0.5243, 0.8035], ["O", 0.6532, 0.5035, 0.5726], ["O", 0.566, 0.298, 0.652], ["Y", 0.7614, 0.7208, 0.5926], ["O", 0.109, 0.7402, 0.7177], ["Y", 0.7558, 0.0697, 0.605], ["O", 0.1905, 0.9429, 0.2513], ["O", 0.8541, 0.289, 0.6463], ["Y", 0.0647, 0.7365, 0.8116], ["Y", 0.6193, 0.5065, 0.4829], ["O", 0.6689, 0.8502, 0.5722], ["O", 0.8622, 0.9455, 0.8769], ["Y", 0.0692, 0.6905, 0.5908], ["Y", 0.3149, 0.1736, 0.699], ["Y", 0.0154, 0.502, 0.4722], ["O", 0.3954, 0.042, 0.5022], ["O", 0.5591, 0.2984, 0.4585], ["Y", 0.8504, 0.2798, 0.3638], ["Y", 0.8866, 0.9767, 0.3587], ["O", 0.2062, 0.2006, 0.7645], ["Y", 0.9615, 0.7738, 0.247], ["O", 0.9832, 0.8414, 0.588], ["Y", 0.0894, 0.0835, 0.8357], ["Y", 0.9747, 0.5026, 0.7113], ["Y", 0.7816, 0.732, 0.8241], ["O", 0.8454, 0.5937, 0.206], ["Y", 0.4448, 0.7556, 0.6002], ["O", 0.9873, 0.5013, 0.3823], ["O", 0.5237, 0.6092, 0.4414], ["Y", 0.2031, 0.6314, 0.355], ["Y", 0.4288, 0.0525, 0.5946], ["O", 0.2858, 0.8592, 0.8061], ["Y", 0.3232, 0.5111, 0.4814], ["O", 0.8868, 0.9241, 0.2636], ["O", 0.7216, 0.7147, 0.6814], ["Y", 0.6072, 0.1709, 0.7107], ["Y", 0.6776, 0.4705, 0.2561], ["O", 0.1361, 0.5577, 0.6412], ["Y", 0.981, 0.8581, 0.4797], ["O", 0.9448, 0.1491, 0.7973], ["Y", 0.0439, 0.3677, 0.5938], ["Y", 0.009, 0.1905, 0.4702], ["O", 0.6553, 0.8264, 0.3664], ["O", 0.7518, 0.3938, 0.3163], ["O", 0.942, 0.486, 0.5545], ["O", 0.4283, 0.4126, 0.6974], ["O", 0.1135, 0.4026, 0.5108], ["O", 0.3318, 0.8557, 0.3628], ["O", 0.687, 0.8404, 0.7905], ["Y", 0.6409, 0.8516, 0.7102], ["Y", 0.2876, 0.4928, 0.6862], ["O", 0.4265, 0.7222, 0.5146], ["O", 0.0644, 0.7223, 0.3101], ["Y", 0.4416, 0.3875, 0.6029], ["Y", 0.3206, 0.8242, 0.4847], ["O", 0.6818, 0.5232, 0.3979], ["Y", 0.1959, 0.9439, 0.3426], ["O", 0.9956, 0.887, 0.7907], ["Y", 0.435, 0.0602, 0.8322], ["O", 0.6488, 0.1723, 0.5629], ["O", 0.3116, 0.1618, 0.5981], ["Y", 0.0222, 0.1694, 0.7137], ["Y", 0.2321, 0.2945, 0.3539], ["Y", 0.0902, 0.0765, 0.5935], ["O", 0.2862, 0.1138, 0.8596], ["O", 0.0007, 0.2073, 0.3744], ["O", 0.3185, 0.5241, 0.3432], ["O", 0.3283, 0.155, 0.3828], ["O", 0.1566, 0.2852, 0.6413], ["O", 0.2979, 0.8281, 0.5788], ["O", 0.7723, 0.7212, 0.5017], ["O", 0.8837, 0.6434, 0.8695], ["O", 0.0893, 0.0244, 0.6796], ["O", 0.5715, 0.2904, 0.8686], ["O", 0.6287, 0.1589, 0.3818], ["Y", 0.6529, 0.4976, 0.7176], ["Y", 0.8821, 0.6159, 0.3609], ["O", 0.4109, 0.3888, 0.5162], ["O", 0.2298, 0.3067, 0.4371], ["O", 0.1103, 0.0849, 0.3151], ["O", 0.5736, 0.0132, 0.8829], ["Y", 0.7793, 0.4458, 0.8274], ["O", 0.4166, 0.7143, 0.6979], ["Y", 0.7359, 0.029, 0.8278], ["O", 0.5523, 0.9415, 0.4499], ["Y", 0.3316, 0.8427, 0.723], ["O", 0.7573, 0.0764, 0.3136], ["O", 0.6075, 0.5096, 0.8042], ["O", 0.0826, 0.7305, 0.4956], ["Y", 0.625, 0.1536, 0.4747], ["O", 0.8615, 0.9733, 0.4474], ["O", 0.7552, 0.3708, 0.7426], ["O", 0.8278, 0.02, 0.6782], ["Y", 0.7533, 0.3869, 0.6014], ["O", 0.5791, 0.0139, 0.7677], ["O", 0.7661, 0.6574, 0.2995], ["O", 0.3939, 0.5481, 0.607], ["O", 0.2259, 0.6229, 0.4392], ["Y", 0.5584, 0.6055, 0.355], ["O", 0.8526, 0.6357, 0.7613], ["Y", 0.3936, 0.3226, 0.8218], ["O", 0.8542, 0.2748, 0.4534], ["O", 0.5571, 0.9666, 0.6462], ["O", 0.491, 0.4052, 0.3098], ["Y", 0.5566, 0.3029, 0.3697], ["O", 0.115, 0.0675, 0.5027], ["O", 0.4666, 0.2068, 0.7661], ["O", 0.9955, 0.8496, 0.3895], ["Y", 0.5543, 0.9481, 0.3637], ["Y", 0.9579, 0.8072, 0.7023], ["Y", 0.3278, 0.1895, 0.4752], ["O", 0.9492, 0.1488, 0.5605], ["H", 0.793, 0.873, 0.2532], ["H", 0.0704, 0.0677, 0.2799], ["H", 0.2266, 0.028, 0.2329], ["H", 0.7836, 0.0639, 0.2784], ["H", 0.5924, 0.0519, 0.9181], ["H", 0.8058, 0.2617, 0.8939], ["H", 0.5635, 0.2862, 0.907], ["H", 0.8558, 0.9333, 0.9151]]}, "definitions": "The barrier for holes is the channel's valence edge less the insulator's, and that for electrons is the insulator's conduction edge less the channel's. By our own rule, the glass's valence edge passes over one filled level for every 20 anions, which in oxides usually puts it 0.2 to 0.7 eV under the highest, and with nitrogen can put it further. Its conduction edge passes over up to as many empty levels that are spread over fewer than ten atoms.", "run_times": ["r²SCAN and HSE06 on the channel in our DFT code, 2 runs (3 to 12 atoms): 24 to 45 s each on 16 vCPUs (AMD EPYC, Intel Xeon).", "melt, quench and vibrations of the glass with PET-MAD, 6 runs (100 atoms): 794 to 1,457 s each on 4 vCPUs (AMD EPYC, Intel Xeon).", "r²SCAN relaxation of the glass in our DFT code, 6 runs (100 atoms): 71 to 793 s each on 16 vCPUs (AMD EPYC, Intel Xeon).", "levels of the glass in our DFT code, once with HSE06 and twice with dielectric-dependent PBE0, 6 runs (100 atoms): 268 to 374 s each on 16 vCPUs (AMD EPYC, Intel Xeon).", "melt and quench of the film with PET-MAD, 16 runs (127 atoms): 957 to 2,877 s each on 4 vCPUs (AMD EPYC, Intel Xeon).", "relaxation of the sheet on the film with PET-MAD and D3, 16 runs (163 atoms): 288 to 677 s each on 4 vCPUs (AMD EPYC).", "r²SCAN+rVV10 relaxation of the stack in our DFT code, 16 runs (163 atoms): 70 to 214 s each on 16 vCPUs (AMD EPYC, Intel Xeon)."]}